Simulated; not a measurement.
{"formula": "AgBiCr2O8", "space_group": "I-4", "property": "Seebeck coefficient against doping and temperature", "of": {"carriers": "electrons"}, "method": {"name": "Boltzmann equation at a constant relaxation time, on r²SCAN's bands with spin–orbit coupling", "program": "The DFT code and BoltzTraP2 26.3.1"}, "notes": ["BoltzTraP2 interpolated the bands from 177 k-points that symmetry leaves distinct, and misses further points near the edges by about 1 meV.", "Each mass is that of one parabolic band with as many electrons and the same conductivity or Seebeck coefficient. Those are of the electrons alone, and count the undoped crystal's own among them.", "The values without an axis are for grains of all orientations side by side.", "While one sign of carrier conducts, the coefficient depends on how the relaxation time changes with energy, and not on its length. The second set of values has scattering in proportion to the density of states, which in doped crystals missed measurements by more, nearly always falling short, and sometimes had the wrong sign.", "Doping only moves the Fermi level in the static crystal's bands, which is crude at 10²¹ per cm³. Phonon drag and polarons are left out, and whether the crystal can be so doped or so heated isn't calculated.", "The remaining notes are on the crystal's structure and ground state.", "The gap in r²SCAN is typically 20 to 30% too narrow, by our tests.", "With spin–orbit coupling a gap in r²SCAN is usually too narrow, so it needn't be nearer the real one than the gap without."], "caution": "Some of these results are doubtful; see the notes after them.", "structure": {"cell": {"a": 5.069, "c": 11.626}, "sites": [["Ag", "2a", 0, 0, 0], ["Bi", "2c", 0, 0.5, 0.25], ["Cr", "2b", 0, 0, 0.5], ["Cr", "2d", 0, 0.5, 0.75], ["O", "8g", 0.1232, 0.2398, 0.4201], ["O", "8g", 0.1295, 0.7435, 0.8259]], "relaxed_in": "r²SCAN", "starting_structure": "a measured one from the Crystallography Open Database"}, "values": {"net_doping_per_cm3": [1e+18, 1e+19, 1e+20, 1e+21], "seebeck_coefficient_microvolt_per_K": {"300 K": [-679, -481, -288, -116], "600 K": [-757, -559, -361, -167], "900 K": [-737, -589, -392, -193]}, "seebeck_coefficient_with_scattering_by_density_of_states_microvolt_per_K": {"300 K": [-598, -401, -215, -86], "600 K": [-709, -511, -315, -136], "900 K": [-733, -559, -362, -170]}, "seebeck_coefficient_by_axis_microvolt_per_K": {"a": {"300 K": [-684, -486, -293, -117], "600 K": [-759, -561, -363, -168], "900 K": [-738, -591, -393, -194]}, "c": {"300 K": [-641, -443, -252, -100], "600 K": [-735, -536, -340, -153], "900 K": [-724, -576, -378, -183]}}, "conductivity_over_relaxation_time_1e18_per_ohm_m_s": {"300 K": [0.013, 0.13, 1.3, 12], "600 K": [0.012, 0.12, 1.1, 11], "900 K": [0.011, 0.098, 0.97, 9.1]}, "conductivity_over_relaxation_time_by_axis_1e18_per_ohm_m_s": {"a": {"300 K": [0.018, 0.18, 1.8, 17], "600 K": [0.016, 0.16, 1.6, 15], "900 K": [0.015, 0.13, 1.3, 12]}, "c": {"300 K": [0.005, 0.05, 0.47, 3.3], "600 K": [0.0034, 0.034, 0.33, 2.8], "900 K": [0.003, 0.026, 0.26, 2.3]}}, "undoped_seebeck_coefficient_microvolt_per_K": {"900 K": -552}, "undoped_seebeck_coefficient_with_scattering_by_density_of_states_microvolt_per_K": {"900 K": -716}, "undoped_seebeck_coefficient_by_axis_microvolt_per_K": {"a": {"900 K": -553}, "c": {"900 K": -544}}, "undoped_conductivity_over_relaxation_time_1e18_per_ohm_m_s": {"900 K": 0.0044}, "undoped_conductivity_over_relaxation_time_by_axis_1e18_per_ohm_m_s": {"a": {"900 K": 0.006}, "c": {"900 K": 0.0012}}, "undoped_carriers_of_each_sign_per_cm3": {"900 K": 3.7e+17}, "fermi_level_above_the_conduction_band_bottom_eV": {"300 K": [-0.13, -0.07, -0.01, 0.08], "600 K": [-0.33, -0.21, -0.09, 0.05], "900 K": [-0.54, -0.37, -0.19, 0.01]}, "conductivity_mass_in_electron_masses": {"300 K": [2.1, 2.1, 2.1, 2.3], "600 K": [2.4, 2.4, 2.5, 2.6], "900 K": [2.9, 2.9, 2.9, 3.1]}, "seebeck_mass_in_electron_masses": {"300 K": [4.2, 4.2, 4.3, 4.3], "600 K": [3.9, 3.8, 3.8, 3.6], "900 K": [3.3, 3.3, 3.2, 3.0]}, "highest_power_factor_over_relaxation_time_1e10_W_per_m_K2_s": {"300 K": 18, "600 K": 30, "900 K": 34}, "doping_at_that_power_factor_per_cm3": {"300 K": 6e+20, "600 K": 9e+20, "900 K": 1e+21}, "seebeck_coefficient_at_that_power_factor_microvolt_per_K": {"300 K": -151, "600 K": -179, "900 K": -193}, "gap_of_these_bands_eV": 1.36}, "ground_state": {"method": "r²SCAN", "program": "dft", "energy_above_hull_meV_per_atom": 0, "magnetic_order": "none"}, "notes_on_the_results": {"notes": ["The undoped crystal's own electrons and holes change the coefficient by 10 μV/K or more up to 10¹⁸ per cm³ at 900 K, and the second set's often at heavier doping and lower temperature too. Those values hang on the gap, and on giving electrons and holes the same relaxation time. r²SCAN usually makes a gap too narrow. HSE06 gives these bands a gap of 2.28 eV.", "The bands have a gap of 1.36 eV, against a gap of 1.56 eV without spin–orbit coupling.", "Within 0.3 eV of their bottom, the conduction bands have minima at a point near k = (0.02, 0.43, 0) (4 valleys, with one spin), at the zone-boundary point k = (0.5, 0, 0.5) (2 valleys, with one spin, 0.05 eV higher), at the zone-boundary point k = (0, 0, 1) (one valley, with one spin, 0.27 eV higher) and at Γ (one valley, with one spin, 0.30 eV higher). Here k is in the reciprocal axes of the conventional cell. Valleys with a barrier of under 15 meV between them count as one. Where the coupling parts the spins, a valley that is named for a point may lie beside it.", "The undoped values hang on the gap, and the coefficient above all on the assumption that electrons and holes have the same relaxation time. At 300 and 600 K the gap is too wide for the sums to give them.", "The highest power factor is sought among the dopings of 10¹⁷ to 10²¹ per cm³ that give the coefficient the carriers' own sign, and leave the Fermi level within 0.5 eV of the gap. At 900 K it is still rising at one of those limits."], "on_the_method": {"known_error": "In our only tests with gaps over 1 eV in r²SCAN, on three oxides and TiCoSb, whose gaps reach 2.2 eV, it fell short of all 14 measured coefficients, typically by a third."}}, "run_times": {"this_property": ["r²SCAN+SOC single point with band energies, 2 runs (12 atoms, 75 k-points): 21 s (bands at 44 k-points) and 40 s (bands at 165 k-points) on 16 vCPUs (AMD EPYC).", "BoltzTraP2, band interpolation and Boltzmann transport (12 atoms, 22 bands, 177 irreducible k-points): 11 s on 4 vCPUs (AMD EPYC).", "BoltzTraP2, band interpolation and search for valleys (12 atoms, 22 bands, 177 irreducible k-points): 3 s on 4 vCPUs (AMD EPYC).", "Together these used 17 vCPU-minutes."]}}